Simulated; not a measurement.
{"formula": "KIn2AlCl6", "space_group": "P-3m1", "property": "orbital make-up of the electronic states", "method": {"name": "r²SCAN+rVV10, with Löwdin's projections of the states", "program": "our DFT code", "known_error": "In our tests on 61 crystals, our DFT code and VASP agreed within 0.05 eV on a centre and 1 point on a share nine times in ten, but another choice of orbitals often changes a share by 10 to 60% of itself, and typically moves a centre by 0.1 eV, or by 0.3 for an early metal's d and 0.7 for a metal's p."}, "notes": ["Our DFT code projects the states on free atoms' orbitals, made orthogonal by Löwdin's method, and our own script averages over energy, so counts and shares are approximate.", "A shell's centre is the mean energy of the middle 80% of its filled states, over all its element's atoms, and its marks are the means around their 10% and 90% points. Its count includes its share of the bonds, so a formally empty shell has one too.", "Energies are from the valence-band top, and states are counted down to −17 eV. A shell may have gaps between its marks, so its centre is a mean and needn't be a level. Weight in a distant band can pull a mark far out, and the centre too.", "The shares of the highest filled and the lowest empty state are means over any states that are degenerate with them. Those within 0.3 eV can differ, since a flatter band nearby can outweigh that state.", "The rest of the states lies in shells that aren't named, such as most elements' outer s, or in no orbital, as between the atoms. At the lowest empty state it is so large that the named shells are a poor description. Most metals' empty p shells aren't projected on, so their neighbours' counts and shares take in part of that weight.", "These states are calculated without spin–orbit coupling, which would split In 5p.", "The remaining notes are on the crystal's structure and ground state.", "The gap of a halide in r²SCAN+rVV10 is typically 25 to 35% too narrow, by our tests."], "structure": {"cell": {"a": 6.919, "c": 7.556}, "sites": [["K", "1a", 0, 0, 0], ["In", "2d", "1/3", "2/3", 0.3858], ["Al", "1b", 0, 0, 0.5], ["Cl", "6i", 0.1596, 0.8404, 0.6774]], "relaxed_in": "r²SCAN+rVV10", "starting_structure": "a calculated one from the Alexandria database"}, "values": {"filled_shells": {"K 3p": {"electrons_per_atom": 6.0, "centre_eV": -12.58, "lower_mark_eV": -12.6, "upper_mark_eV": -12.5}, "In 5s": {"electrons_per_atom": 1.9, "centre_eV": -1.69, "lower_mark_eV": -4.4, "upper_mark_eV": -0.1}, "In 5p": {"electrons_per_atom": 0.7, "centre_eV": null, "lower_mark_eV": null, "upper_mark_eV": -0.7}, "Al 3p": {"electrons_per_atom": 1.6, "centre_eV": null, "lower_mark_eV": null, "upper_mark_eV": -3.7}, "Cl 3p": {"electrons_per_atom": 5.5, "centre_eV": -2.54, "lower_mark_eV": -4.4, "upper_mark_eV": -1.3}}, "shares_within_0.3_eV_of_the_valence_band_top_percent": {"In 5s": 54, "Cl 3p": 40, "In 5p": 5, "the rest": 1}, "shares_within_0.3_eV_of_the_conduction_band_bottom_percent": {"In 5p": 67, "Cl 3p": 7, "In 5s": 1, "the rest": 24}, "shares_of_the_highest_filled_state_percent": {"In 5s": 52, "Cl 3p": 43, "In 5p": 4}, "shares_of_the_lowest_empty_state_percent": {"In 5p": 39, "Cl 3p": 12, "In 5s": 2, "the rest": 47}}, "ground_state": {"method": "r²SCAN+rVV10", "program": "our DFT code", "energy_above_hull_meV_per_atom": 66, "magnetic_order": "none"}, "notes_on_the_results": {"notes": ["Part of In 5p lies far down, among the s bands, which pull its lower mark down to −15.1 eV, and can pull its centre too, which comes out at −4.58 eV, so neither is given as a value.", "Part of Al 3p lies far down, among the s bands, which pull its lower mark down to −14.9 eV, and can pull its centre too, which comes out at −8.93 eV, so neither is given as a value.", "The highest energy at which K 3p holds most of the states is −12.47 eV, and the next band begins 6.50 eV above that."]}, "run_times": {"this_property": ["Our DFT code, r²SCAN+rVV10 single point with density of states (10 atoms, 100 k-points, 800-point k-mesh for the density of states): 25 s on 16 vCPUs (Intel Xeon)."]}}